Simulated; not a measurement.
{"formula": "La2Si2O7", "space_group": "C2/m", "property": "point defect", "of": {"defect": "As on Si's site"}, "method": {"name": "HSE06 supercell at one k-point, with the atoms held where r²SCAN left them after a search in PBEsol, and corrected for its size", "program": "VASP 6.6.1, with our DFT code for the band gap and the permittivities, and pydefect 0.10.1 for the correction"}, "notes": ["Charges from +1 to −3 were calculated, in a supercell of 66 atoms whose images lie 9.5 Å apart. There, at one mean-value k-point, away from Γ, VASP relaxed 21 defect structures with PBEsol, and then, with r²SCAN, the best at each charge that the defect held. A relaxation stops, often at its first step in the second functional, once it is predicted to gain under 4 meV more in the first or 8 meV in the second, and that gain is counted. One that runs out of steps may have up to 50 meV left. The size correction (after Kumagai and Oba) uses a static permittivity of 9.8 to 11.5 by axis.", "Only the nearest neighbours are listed, so longer bonds may be left out.", "The remaining notes are on the crystal's structure and ground state.", "The gap in r²SCAN is typically 20 to 30% too narrow, by our tests."], "caution": "Some of these results are doubtful; see the notes after them.", "structure": {"cell": {"a": 7.269, "b": 9.497, "c": 4.771, "beta": 100.81}, "sites": [["La", "4g", 0, 0.3029, 0], ["Si", "4i", 0.2116, 0, 0.4194], ["O", "2c", 0, 0, 0.5], ["O", "4i", 0.3647, 0, 0.7146], ["O", "8j", 0.2344, 0.1415, 0.2347]], "relaxed_in": "r²SCAN", "starting_structure": "a calculated one from the Alexandria database"}, "values": {"host_band_gap_eV": 6.22, "stable_charges": [1, -1, -3], "transition_levels": [{"charges": "+1/-1", "above_valence_band_eV": 3.61, "below_conduction_band_eV": 2.61}, {"charges": "-1/-3", "above_valence_band_eV": 5.45, "below_conduction_band_eV": 0.77}]}, "ground_state": {"method": "r²SCAN", "program": "our DFT code", "energy_above_hull_meV_per_atom": 62, "magnetic_order": "none"}, "notes_on_the_results": {"notes": ["VASP then ran HSE06 on five of the defect's structures and on the perfect cell, with the atoms held. Those are the states that were stable in r²SCAN or might become so, and the hybrid hasn't tested any other charge. The valence-band top is the perfect cell's highest level, moved by r²SCAN's step from its k-point to the true top, and the gap of 6.2 eV is HSE06's by our DFT code.", "As the Fermi level rises through the gap, the defect's charge goes from +1 to −1, then −3. (+1/−1) lies 3.61 eV above the valence-band top and 2.61 eV below the conduction-band bottom. It takes more than one electron at once (negative U), and there the charge 0 lies 0.50 eV higher. (−1/−3) lies 5.45 eV above the valence-band top and 0.77 eV below the conduction-band bottom. It takes more than one electron at once (negative U), and there the charge −2 lies 0.52 eV higher.", "Counting from the valence-band top, the study from r²SCAN's energies, in the same gap, has (+1/−1) at 3.44 eV; (−1/−3) at 5.32 eV.", "At a charge of +1, it has 4 O at 1.67 to 1.72 Å, where Si had 4 O at 1.62 to 1.65 Å. At a charge of −1, it has 3 O at 1.78 to 1.84 Å, where Si had 4 O at 1.62 to 1.65 Å (of which 1 O is now 2.42 Å away), and lies 0.4 Å off the site, and one O atom has moved 1.3 Å off its site. At a charge of −3, it has 2 O at 1.81 to 2.03 Å, where Si had 4 O at 1.62 to 1.65 Å (of which 2 O are now 2.22 to 3.16 Å away), and lies 0.9 Å off the site, and 3 O atoms have moved 0.8 to 1.1 Å off their sites.", "At a charge of −3 at least one starting structure didn't settle, or rearranged the whole cell, and is left out. Much of the conduction-band bottom lies on La, whose 4f levels r²SCAN misplaces, so the defect's levels are less sure than usual.", "HSE06 often makes so wide a gap too narrow, by a few tenths of an eV or, in the widest, by over 2 eV, so levels may lie further from one edge or both than is given, and one just inside the true gap may be missed.", "The remaining notes are on the crystal's structure and ground state.", "The crystal lies 62 meV per atom above another structure of this formula, in space group P4_1."], "on_the_method": {"known_error": "Twenty donors' levels were 0.13 eV from measured ones on average, but the eight deeper than 0.1 eV were 0.3 off and the worst 1.2."}}, "run_times": {"this_property": ["Our DFT code, r²SCAN single point (11 atoms, 75 k-points): 8 s on 4 vCPUs (AMD EPYC).", "Our DFT code, HSE06 single point with band energies (11 atoms, 36 k-points, bands at 3 k-points): 42 s on 16 vCPUs (AMD EPYC).", "Our DFT code, r²SCAN single point with band energies (11 atoms, 135 k-points, bands at 4 k-points): 10 s on 4 vCPUs (AMD EPYC).", "Our DFT code, r²SCAN DFPT Γ-point phonons, permittivity and Born charges with their ground state (11 atoms, 75 k-points, further k-points of its own for the field's response): 17 s on 16 vCPUs (AMD EPYC).", "pydefect, finite-size charge corrections, 25 runs: 2 to 3 s each on 4 vCPUs, summing to 54 s.", "Its runs, timed or not, include those on the perfect crystal, and the semilocal search for the defect's structures."]}}